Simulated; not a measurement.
{"guest": "I", "face": "C49-TiSi₂(021)", "about": "I in place of Si, from the face inwards. That bears on whether it gathers at the face of a growing film of TiSi2, or is buried in it. The face was cut from the crystal with a = 3.54, b = 13.59, c = 3.57 Å, with Si outermost. By rev-vdW-DF2's static energies this ending would take up more Si even at the film's Si-poor limit, so the real face would probably be partly covered.", "method": "Plane-wave PAW DFT in VASP 6.6.1, with its usual datasets at 450 eV. rev-vdW-DF2 made the structures, from the proposals of the learned potential PET-MAD. RPBE, BEEF-vdW and r²SCAN+rVV10 are single points on those, with all lengths scaled to each one's own lattice. The face is an ideal one, in a small cell with no other defect, and energies are electronic unless they say otherwise. The slab is Ti24Si48, 11.8 Å thick with its lowest 24 atoms held, in a cell of 0.81 nm² by 25.3 Å. Its k-mesh is 2×2 shifted for structures and 4×4 shifted for energies, which are extrapolated from a Gaussian smearing of 0.2 eV, and have a dipole correction. The slab's runs have no spin, and each state was tested for a magnet from one start in rev-vdW-DF2. Against rev-vdW-DF2's, lengths are +0.8% in RPBE, -0.1% in BEEF-vdW, -0.4% in r²SCAN+rVV10. The guest is counted from HI less ½ H2, in the gas, and the atom that it replaces from solid Si, which needn't be in equilibrium with this compound.", "search": "One Si atom was replaced in each of 4 of its planes, which belong to 2 unlike sublattices. Energies are compared within each. At each site, PET-MAD relaxed 32 starts up to 1.5 Å off the site, and DFT the lowest one or two that stayed within 2.4 Å of it and left the other atoms on theirs. Any structure in which whole planes of the film had slid was set aside, even if lower, since these values are for the unfaulted film. The guest may be lower between the atoms, on top of the face, or where a neighbour has filled the site, none of which is sought here, and nor is any barrier.", "known_errors": ["Our check against measurements, mostly quoted ones, had only lone atoms in pure metals, with no halogen and only two on a lattice site. It added the interstitials' zero-point energies. For the deepest H's energy against the enthalpy of solution in the bulk, in 14 cases (H), rev-vdW-DF2 was off by a mean 0.11 eV (24% of their mean size), and by 21% in the changes between them, which met our mark. The first figure is 42% in RPBE, 52% in BEEF-vdW and 23% in r²SCAN+rVV10. For the face's state against the deepest, beside the enthalpy of segregation, in 15 cases (C, S, Si and H), rev-vdW-DF2 was off by a mean 0.29 eV (23% of their mean size), and by 56% in the changes between them, which missed our mark. The first figure is 25% in RPBE, 25% in BEEF-vdW and 30% in r²SCAN+rVV10. Those on a lattice site were off by 0.70 eV (50%) and 0.75 eV (79%), against measurements that we had marked beforehand as weak.", "In random samples, the differences between a case's states and tops moved by a mean 0.01 eV (1% of their mean size) and at most 0.10 eV, in 174 cases, with two more k-points each way in rev-vdW-DF2. Lone atoms' formation energies then moved by a mean 0.01 eV (1% of their mean size) and at most 0.14 eV, in 171 cases. The Bader charges' grid wasn't tested.", "Our DFT code, a second code with its own datasets, differed on the energies between states and tops by a mean 0.02 eV (1% of their mean size) and at most 0.14 eV, in 122 cases, and in r²SCAN+rVV10 by a mean 0.02 eV (1% of their mean size) and at most 0.15 eV, in 122 cases. It didn't repeat the formation energies.", "On lattice sites, a larger slab moved those differences in rev-vdW-DF2 by a mean 0.11 eV (13% of their mean size) and at most 0.53 eV, in 18 cases, and the formation energies by a mean 0.09 eV (5% of their mean size) and at most 0.59 eV, in 20 cases.", "Between the atoms, a larger slab moved those differences in rev-vdW-DF2 by a mean 0.08 eV (4% of their mean size) and at most 0.37 eV, in 9 cases, and the formation energies by a mean 0.05 eV (4% of their mean size) and at most 0.20 eV, in 9 cases.", "With three times the starts, on the same potential, 1 of 119 states and 1 of 15 tops were new or over 0.05 eV lower."], "sites": [{"site_under_the_outermost_atoms_Å": 0.0, "sublattice": "A", "the_guest_lies": "beside or over the vacancy, rather than in it", "formation_energy_eV": {"rev-vdW-DF2": -1.75, "RPBE": -1.28, "BEEF-vdW": -1.62, "r²SCAN+rVV10": -1.85, "range": "0.57 eV, 35% of their mean size", "signs": "agree"}, "energy_over_that_at_5.4_Å_eV": {"rev-vdW-DF2": -4.98, "RPBE": -5.26, "BEEF-vdW": -5.34, "r²SCAN+rVV10": -5.53, "range": "0.55 eV, 10% of their mean size", "signs": "agree"}, "in_rev-vdW-DF2": {"move_off_the_site_Å": 1.92, "height_over_the_clean_face's_outermost_atoms_Å": 1.24, "nearest_neighbours_Å": {"Ti": [2.85, 2.85]}, "bader_charge_e": -0.49, "largest_move_of_a_film_atom_Å": 0.23, "it_and_its_neighbours_Å": "I 0.00 0.00 1.24; Ti 0.82 1.57 -0.99; Ti -1.18 -1.32 -0.99"}}, {"site_under_the_outermost_atoms_Å": 0.3, "sublattice": "B", "the_guest_lies": "beside or over the vacancy, rather than in it", "formation_energy_eV": {"rev-vdW-DF2": -1.26, "RPBE": -0.65, "BEEF-vdW": -1.05, "r²SCAN+rVV10": -1.24, "range": "0.61 eV, 58% of their mean size", "signs": "agree"}, "energy_over_that_at_5.1_Å_eV": {"rev-vdW-DF2": -4.22, "RPBE": -4.34, "BEEF-vdW": -4.49, "r²SCAN+rVV10": -4.61, "range": "0.39 eV, 9% of their mean size", "signs": "agree"}, "in_rev-vdW-DF2": {"move_off_the_site_Å": 0.83, "height_over_the_clean_face's_outermost_atoms_Å": 0.54, "nearest_neighbours_Å": {"Ti": [3.02, 3.02, 3.13], "Si": [3.22, 3.22, 3.38, 3.66, 3.66]}, "bader_charge_e": -0.46, "largest_move_of_a_film_atom_Å": 0.13, "it_and_its_neighbours_Å": "I 0.00 0.00 0.54; Ti -2.40 -0.51 -1.23; Ti -0.37 2.43 -1.23; Ti 2.23 -1.54 -1.04; Si -0.26 -2.05 -1.93; Si 1.82 0.97 -1.93; Si -2.75 1.90 0.03; Si 2.19 2.81 -0.31; Si -1.86 -3.04 -0.31"}}, {"site_under_the_outermost_atoms_Å": 5.1, "sublattice": "B", "the_guest_lies": "in the site", "formation_energy_eV": {"rev-vdW-DF2": 2.96, "RPBE": 3.69, "BEEF-vdW": 3.44, "r²SCAN+rVV10": 3.37, "range": "0.73 eV, 22% of their mean size", "signs": "agree"}, "in_rev-vdW-DF2": {"move_off_the_site_Å": 0.09, "height_over_the_clean_face's_outermost_atoms_Å": -5.0, "nearest_neighbours_Å": {"Ti": [2.68, 2.7, 2.7, 2.75], "Si": [2.75, 2.75, 2.78, 2.78, 3.23, 3.23, 3.23, 3.26]}, "bader_charge_e": -0.56, "largest_move_of_a_film_atom_Å": 0.33, "it_and_its_neighbours_Å": "I 0.00 0.00 -5.00; Ti -2.15 1.48 -4.40; Ti 0.45 -2.50 -4.11; Ti 2.50 0.46 -4.11; Si -0.31 -2.08 -6.76; Si 1.84 1.03 -6.76; Ti -0.73 0.51 -7.60; Si -1.86 -1.11 -3.27; Si 0.38 2.14 -3.27; Si 1.33 -0.92 -2.20; Si -2.94 -0.14 -6.32; Si -0.91 2.80 -6.32; Si 2.66 -1.84 -5.35"}}, {"site_under_the_outermost_atoms_Å": 5.4, "sublattice": "A", "the_guest_lies": "in the site", "formation_energy_eV": {"rev-vdW-DF2": 3.22, "RPBE": 3.98, "BEEF-vdW": 3.72, "r²SCAN+rVV10": 3.68, "range": "0.76 eV, 21% of their mean size", "signs": "agree"}, "in_rev-vdW-DF2": {"move_off_the_site_Å": 0.13, "height_over_the_clean_face's_outermost_atoms_Å": -5.31, "nearest_neighbours_Å": {"Ti": [2.66, 2.66, 2.72, 2.72, 2.76, 2.76], "Si": [2.73, 2.94]}, "bader_charge_e": -0.7, "largest_move_of_a_film_atom_Å": 0.72, "it_and_its_neighbours_Å": "I 0.00 0.00 -5.31; Ti -2.28 -0.65 -4.12; Ti -0.19 2.37 -4.12; Ti 1.21 1.35 -7.34; Ti -0.84 -1.61 -7.34; Si 2.11 -1.46 -6.25; Ti 0.59 -2.54 -4.42; Ti 2.58 0.34 -4.42; Si 0.95 -0.66 -2.61"}}], "run_times": ["rev-vdW-DF2 single points on a crystal at several volumes in VASP, 2 runs (2 to 6 atoms): 395 to 1,139 s each on 16 vCPUs (AMD EPYC).", "RPBE single points on a crystal at several volumes in VASP, 2 runs (2 to 6 atoms): 23 to 303 s each on 16 vCPUs (AMD EPYC, Intel Xeon).", "BEEF-vdW single points on a crystal at several volumes in VASP, 2 runs (2 to 6 atoms): 395 to 1,017 s each on 16 vCPUs (AMD EPYC).", "r²SCAN+rVV10 single points on a crystal at several volumes in VASP, 2 runs (2 to 6 atoms): 367 to 1,072 s each on 16 vCPUs (AMD EPYC).", "a search with the learned potential PET-MAD, 5 runs (72 atoms): 43 to 69 s each on 16 vCPUs (AMD EPYC, Intel Xeon).", "rev-vdW-DF2 relaxation of a slab in VASP, with the learned potential PET-MAD choosing the steps, 7 runs (72 atoms): 470 to 910 s each on 16 vCPUs (AMD EPYC, Intel Xeon).", "rev-vdW-DF2 single point on a slab in VASP, with Bader's charges by critic2, 6 runs (72 atoms): 879 to 1,394 s each on 16 vCPUs (AMD EPYC, Intel Xeon).", "RPBE, BEEF-vdW and r²SCAN+rVV10 single points on a slab in VASP, 5 runs (72 atoms): 4,184 to 7,110 s each on 16 vCPUs (AMD EPYC, Intel Xeon).", "rev-vdW-DF2 test for spin in VASP, 5 runs (72 atoms): 803 to 1,784 s each on 16 vCPUs (AMD EPYC, Intel Xeon).", "rev-vdW-DF2 relaxation of a molecule, and its single points in four functionals, in VASP, 2 runs (2 atoms): 132 to 291 s each on 16 vCPUs (AMD EPYC, Intel Xeon)."]}